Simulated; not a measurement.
{"formula": "NaBiWO4(SeO4)", "space_group": "I-4", "property": "electric field gradients and quadrupole couplings", "method": {"name": "r²SCAN", "program": "dft", "known_error": "In our tests on 74 crystals, 83 quadrupole couplings of various elements lay typically 10% from the measured ones, and within 25% four times in five, though small ones can be far off."}, "notes": ["The gradients are for atoms at rest. Vzz is the tensor's principal value of largest size. A coupling is the size of eQVzz/h, for the isotope's tabulated quadrupole moment Q (Stone, IAEA, INDC(NDS)-0833, 2021, and for Bi arXiv:2503.19488). A site's number counts its element's sites in the structure's order. The gradients are calculated with harder PAW data than usual, which can change the gradients at elements other than Bi by about a tenth.", "Spin–orbit coupling is left out, which can move the gradients at and beside Bi and W. In our tests it moved some heavy elements' by next to nothing, and Bi's in Bi₂Se₃ by over half.", "The remaining notes are on the crystal's structure and ground state.", "With spin–orbit coupling a gap in r²SCAN is usually too narrow, so it needn't be nearer the real one than the gap without."], "structure": {"cell": {"a": 5.202, "c": 11.557}, "sites": [["Na", "2a", 0, 0, 0], ["Bi", "2c", 0, 0.5, 0.25], ["W", "2b", 0, 0, 0.5], ["Se", "2d", 0, 0.5, 0.75], ["O", "8g", 0.1345, 0.2542, 0.4154], ["O", "8g", 0.1457, 0.7211, 0.8293]], "relaxed_in": "r²SCAN", "starting_structure": "a calculated one from the Open Quantum Materials Database"}, "values": {"sites": {"Na": {"Vzz_1e21_V_per_m2": 0.047, "asymmetry": 0.0, "isotope": "23Na", "quadrupole_coupling_size_MHz": 0.119, "highest_NQR_line_MHz": 0.06}, "Bi": {"Vzz_1e21_V_per_m2": -14.3, "asymmetry": 0.0, "Vzz_axis": "along c", "isotope": "209Bi", "quadrupole_coupling_size_MHz": 146, "highest_NQR_line_MHz": 24.3}, "W": {"Vzz_1e21_V_per_m2": 11.2, "asymmetry": 0.0}, "Se": {"Vzz_1e21_V_per_m2": 2.21, "asymmetry": 0.0}, "O1": {"Vzz_1e21_V_per_m2": 3.75, "asymmetry": 0.52, "isotope": "17O", "quadrupole_coupling_size_MHz": 2.32, "highest_NQR_line_MHz": 0.665}, "O2": {"Vzz_1e21_V_per_m2": 17.6, "asymmetry": 0.23, "isotope": "17O", "quadrupole_coupling_size_MHz": 10.9, "highest_NQR_line_MHz": 3.24}}}, "ground_state": {"method": "r²SCAN", "program": "dft", "energy_above_hull_meV_per_atom": 0, "magnetic_order": "none"}, "notes_on_the_results": {"notes": ["By Löwdin's projections, Bi's p orbital along the axis of Vzz holds 0.49 electrons, and the two across it 0.46 each on average. These counts move charge from anions to cations, so they compare only between sites with like neighbours, and to about 0.03 electron. In our tests an imbalance of under 0.2 electron followed the gradient poorly.", "The remaining notes are on the crystal's structure and ground state.", "Without spin–orbit coupling, a wide gap in r²SCAN of an oxide of Bi is typically within about 10% of the measured edge of absorption."]}, "run_times": {"this_property": ["r²SCAN single point with electric field gradients (12 atoms, 245 k-points, 800 eV cutoff): 56 s on 4 vCPUs (Intel Xeon).", "r²SCAN single point (12 atoms, 245 k-points): 30 s on 4 vCPUs (Intel Xeon).", "Together these used 5.7 vCPU-minutes."]}}